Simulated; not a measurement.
{"formula": "CdF2", "space_group": "Fm-3m", "property": "the electronic and static permittivities, Born charges and optical vibrations at Γ", "method": {"name": "the dielectric response, starting from the crystal as relaxed in PBE", "program": "our DFT code", "run_in": "PBE", "as_run": ["Our DFT code calculated the response to a field and the vibrations at Γ by perturbation theory in PBE, for the relaxed crystal."], "by_quantity": ["birefringence: PBE, of the electrons alone, at long wavelengths; in size", "refractive index: PBE, of the electrons alone, at long wavelengths"], "in_general": "Perturbation theory gives the electronic permittivity and, except in most magnets, the Born charges. Where it can't take the ground state's functional, another stands in. Harmonic vibrations give the ions' part. Against measurements, r²SCAN's electronic permittivity was typically 5% off (HSE06's 2%), at worst 31% high or 66% low, and the top frequency 3%. Across 120 crystals, r²SCAN's static permittivity was typically 4% off below 20, and 21% above. Our DFT code gives the electrons' response and force constants. A repeat uses VASP. Our own scripts take slopes where runs give only forces or Berry phases, impose symmetry and sum rules, find the modes, and apply Gonze and Lee's formulas."}, "notes": ["Our DFT code calculated the response to a field and the vibrations at Γ by perturbation theory in PBE, for the relaxed crystal."], "structure": {"cell": {"a": 5.481}, "sites": [["Cd", "4a", 0, 0, 0], ["F", "8c", 0.25, 0.25, 0.25]], "relaxed_in": "PBE", "starting_structure": "a measured one from the Crystallography Open Database"}, "values": {"electronic_permittivity": 2.86, "static_permittivity": 9.8, "refractive_index": 1.691, "birefringence": 0, "lowest_optical_vibration_at_Γ_in_cm⁻¹": 193, "highest_vibration_at_Γ_without_the_longitudinal_shift_in_cm⁻¹": 285, "highest_vibration_at_Γ_with_the_longitudinal_shift_in_cm⁻¹": 358}, "notes_on_the_results": {"notes": ["Electronic permittivity ε∞, with the ions held: 2.86. Well below the gap and above the vibrations, the mean gives a refractive index of 1.691.", "Born charges in e, as means over directions: Cd +2.48, F −1.24.", "Static permittivity, with the ions free and the cell held: 9.79. The ions' part comes from the vibration at 193 cm⁻¹, whose kinetic energy is 75% F and 25% Cd.", "Optical vibrations at Γ, without the longitudinal shift, in cm⁻¹: 193* (×3), 285 (×3). Those marked * are infrared-active. The lowest one's kinetic energy is 75% F and 25% Cd, and the highest one's 100% F. With the field that a long polar wave brings, the highest frequency in any direction is 358 cm⁻¹, and that vibration's kinetic energy is 75% F and 25% Cd."]}, "run_times": {"this_calculation": ["Our DFT code, PBE DFPT Γ-point phonons, permittivity and Born charges with their ground state (3 atoms, 6×6×6 k-mesh, 6×6×6 k-mesh for the field's response in a reduced basis): 12 s on 4 vCPUs (Intel Xeon)."]}}